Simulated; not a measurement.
{"formula": "LuFePoO6", "space_group": "P-31c", "property": "magnetocrystalline anisotropy and orbital moments", "method": {"name": "r²SCAN with spin–orbit coupling, in the projected form, by second variation", "program": "dft", "known_error": "On insulators with first-row d³ or high-spin d⁵ ions in our tests, it missed the measured anisotropy by up to 0.35 meV per magnetic atom. On eight of those in the DFT code, second variation missed by up to 0.13 meV, which was half of that crystal's measured value, and gave the wrong sign for one with a tiny anisotropy. r²SCAN has no unique form for spins that can tilt. On 60 random magnets with small cells, in the DFT code but with older PAW data and coarser k-meshes, the spin–orbit part in its multicollinear form, which we trust less, differed from the projected form's by a median of 21%, and had the other sign for 6. In the projected form, second variation came within 10% of self-consistent runs for 56 of the 58 of those that had both."}, "notes": ["With so heavy an element, second variation can be a third off a self-consistent result.", "The anisotropy is for 0 K, and includes the dipolar energy. We haven't tested the orbital moments against measurements.", "The remaining notes are on the crystal's structure and ground state.", "Nearly all the compounds of Po from which the hull is built are copies of like elements' compounds, so a missing competing phase is likelier than usual.", "In our tests on oxides, the gap in r²SCAN with a U missed measured ones by 0.5 eV on average, and was about as often too wide as too narrow.", "r²SCAN+U can choose the wrong magnetic order, or give one to a crystal that really has none."], "structure": {"cell": {"a": 5.266, "c": 9.554}, "sites": [["Lu", "2b", 0, 0, 0], ["Fe", "2c", "1/3", "2/3", 0.25], ["Po", "2d", "2/3", "1/3", 0.25], ["O", "12i", -0.0021, 0.3506, 0.6342]], "relaxed_in": "r²SCAN+U (U = 2.5 eV on Fe)", "starting_structure": "a guess, made by putting other elements into another crystal's structure, with its cell estimated from like compounds, by learned potentials and a fit to DFT's volumes"}, "values": {"anisotropy_constant_MJ_per_m3": 0.02, "anisotropy_energy_meV_per_magnetic_atom": 0.015, "easy_axis": "[1 0 0.13]", "hard_axis": "[120]", "direction_is_clear_of_the_known_error": false, "orbital_moments_μB": {"spins along [1 0 0.13]": {"Fe": 0.014}, "spins along [−0.43 0 1]": {"Fe": 0.014}}}, "ground_state": {"method": "r²SCAN+U", "program": "dft", "energy_above_hull_meV_per_atom": 70, "magnetic_order": "antiferromagnetic"}, "notes_on_the_results": {"notes": ["In the calculated order, spins are opposed in 2/3 of the Fe–Fe pairs at 5.27 Å and in 1/3 at 5.66 Å. The real crystal's pattern can be another.", "Spin–orbit coupling is added to the collinear state by second variation. In r²SCAN the spin moments within atomic spheres are Fe ±3.94, O ±0.10 μB. This calculation leaves out the U, so its moments and gap differ from the ground state's. Without spin–orbit coupling, and on a rough k-mesh, the gap is about 1.2 eV.", "The easiest direction comes out as [1 0 0.13]. Spins along [−0.43 0 1] cost 0.0145 meV per magnetic atom more, and along [120], the hardest, 0.0632. The barrier between the first two is K = 0.0203 MJ/m³. K is less than semilocal functionals usually miss by in an insulator, so which direction is easier isn't settled. The order has less symmetry than the crystal, and this is for the domain whose spins are reversed by the shortest step along [110] and kept by that along a.", "In meV per magnetic atom, the energy along [−0.43 0 1] less that along [1 0 0.13] is made of +0.0053 from spin–orbit coupling in second variation and +0.0092 from the dipolar fields between the atoms (without a sample's shape). Half the change in each element's spin–orbit energy is Lu −0.0034, Fe +0.0072, Po +0.0074, O −0.0034. That splits what two elements cause together equally between them, and would add up to the first part if second order were exact. Here the shares add up to +0.0078, which is far from it, so they are at best a rough guide to which element causes the anisotropy.", "Orbital moments are means over a site's atoms, projected on orthogonalised (Löwdin) atomic orbitals, in second variation, and positive where parallel to the atom's spin.", "The dipolar part is summed over the spin density of the run without spin–orbit coupling. It leaves out each atom's field on itself, taking an atom to be all the points that lie nearest to it. With touching spheres as the atoms, it would be +0.0057 meV per magnetic atom, in place of +0.0092.", "In its projected form, r²SCAN sees the spin density only along the direction that is being tested, so a tilt of the spins away from that direction has no exchange field.", "The finest k-mesh has 192 points, with a smearing of 0.05 eV. The directions are compared by their free energies at that smearing. The PAW data and the cutoff, of 594 eV, are the defaults of the DFT code."]}, "run_times": {"this_property": ["r²SCAN single point (36 atoms, 24 k-points, spin-polarised): 19 s on 8 vCPUs (Intel Xeon).", "NumPy and SciPy, dipolar sum over the spin density: 16 s on 8 vCPUs (Intel Xeon).", "r²SCAN single point with force-theorem magnetic anisotropy, continued from the converged state, 2 runs (36 atoms, 24 k-points, spin-polarised): 86 s and 4.2 min (192-point k-mesh for the non-self-consistent bands) on 8 vCPUs (Intel Xeon).", "Together these used 50 vCPU-minutes."]}}